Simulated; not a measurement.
{"formula": "CsSCN", "space_group": "Pnma", "property": "the elastic constants, and the bulk, shear and Young's moduli", "method": {"name": "small strains, starting from the crystal as relaxed in rev-vdW-DF2", "program": "VASP 6.6.1", "run_in": "rev-vdW-DF2", "as_run": ["VASP strained the relaxed crystal, in rev-vdW-DF2."], "in_general": "The cell is strained slightly along each independent direction, its atoms are relaxed, and the elastic constants are read from the stresses, in the ground state's own method and magnetic order. The moduli are Hill's means for a dense polycrystal at 0 K. They say how a perfect crystal gives at first, and nothing of when it yields or breaks. Our DFT code, VASP or ABINIT gives the forces and stresses, and our own scripts fit the constants to them. Outside our DFT code they also relax the atoms, and they correct VASP's stress for its cutoff."}, "notes": ["VASP strained the relaxed crystal, in rev-vdW-DF2."], "caution": "Some of these results are doubtful; see the notes after them.", "structure": {"cell": {"a": 7.956, "b": 6.219, "c": 8.331}, "sites": [["Cs", "4c", 0.1758, 0.25, 0.1083], ["C", "4c", 0.17, 0.25, 0.56], ["N", "4c", 0.2854, 0.25, 0.4695], ["S", "4c", 0.0149, 0.25, 0.6896]], "relaxed_in": "rev-vdW-DF2", "starting_structure": "a calculated one from the Materials Project"}, "values": {"bulk_modulus_in_GPa": 15, "shear_modulus_in_GPa": 5, "Young's_modulus_in_GPa": 14}, "notes_on_the_results": {"notes": ["Elastic constants in GPa (atoms relaxed under strains of about 1%, x along a and y in the plane of a and b): C₁₁ = 19.9, C₁₂ = 7.4, C₁₃ = 16.4, C₂₂ = 26.2, C₂₃ = 6.0, C₃₃ = 30.6, C₄₄ = 2.7, C₅₅ = 9.2, C₆₆ = 3.7.", "A polycrystal, by Hill's mean: bulk modulus 14.8 GPa, shear modulus 5.4 GPa, Young's modulus 14.5 GPa, Poisson's ratio 0.34. The crystal is so anisotropic that the mean is only a rough guide, since Reuss's and Voigt's bounds put the shear modulus between 4.6 and 6.3 GPa."]}, "run_times": {"this_calculation": ["The learned potential PET-OMat, finite-difference Hessian to precondition DFT's relaxation, 7 runs (16 atoms): 8 to 11 s each on 4 vCPUs (Intel Xeon), summing to 72 s.", "VASP, rev-vdW-DF2 relaxation in a fixed cell for the elastic constants, 7 runs (16 atoms, 48 k-points): from 1.9 min (2 steps) to 5.2 min (5 steps) on 32 vCPUs, summing to 26 min.", "Together these used 14 vCPU-hours."]}}